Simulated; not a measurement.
{"formula": "K3P11", "space_group": "Pbcn", "property": "lattice thermal conductivity", "of": {"temperature_K": 600}, "method": {"name": "the phonons' Boltzmann equation with three-phonon, four-phonon and isotope scattering, and wave-like tunnelling between branches, on forces from r²SCAN+rVV10", "program": "The DFT code, phono3py 4.13 and FourPhonon 1.3, with our own scripts for the force constants", "known_error": "In our tests near 300 K, some in PBEsol, crystals that were too anharmonic for this method or had imaginary modes came out at 0.3 to 4 times the measured value."}, "notes": ["An element's sites are numbered in the order in which the structure lists them.", "Wavevectors q are in the reciprocal axes of the conventional cell.", "The remaining notes are on the crystal's structure and ground state.", "The gap in r²SCAN+rVV10 is typically 20 to 30% too narrow, by our tests."], "caution": "Some of these results are doubtful; see the notes after them.", "structure": {"cell": {"a": 10.408, "b": 13.93, "c": 10.249}, "sites": [["K", "4c", 0, 0.2047, 0.25], ["K", "8d", 0.2298, 0.4877, 0.0791], ["P", "4c", 0, 0.9705, 0.25], ["P", "8d", 0.0174, 0.3491, 0.5004], ["P", "8d", 0.0802, 0.1326, 0.8865], ["P", "8d", 0.0822, 0.3783, 0.8187], ["P", "8d", 0.0965, 0.2132, 0.5627], ["P", "8d", 0.1825, 0.2409, 0.7606]], "relaxed_in": "r²SCAN+rVV10", "starting_structure": "a calculated one from the Materials Project"}, "values": {"conductivity_W_per_m_K": null}, "ground_state": {"method": "r²SCAN+rVV10", "program": "dft", "energy_above_hull_meV_per_atom": 0, "magnetic_order": "none"}, "notes_on_the_results": {"notes": ["The conductivity isn't settled, since at 600 K the calculated widths of its phonons are on average 8.9% of their frequencies, and we trust this perturbation theory only up to 8%. Without four-phonon scattering, whose calculated rates are unsure once they are so high, the mean width would be 3.9%. The fitted force constants give no imaginary phonon.", "The solution itself came to 0.36 W/(m K), as a mean over directions. That and the figures below may be far off, and count as no values. In our tests, crystals that were too anharmonic mostly came out at 0.4 to 0.9 times their measured conductivities, but CuI at 4 times. The force constants were fitted to the forces in 36 randomly displaced supercells, with Born charges found by perturbation theory with r²SCAN.", "By direction, the solution came to 0.35 W/(m K) along a, 0.36 along b and 0.36 along c.", "The heat capacity is 1.50 MJ/(m³ K). In displacements as large as classical thermal motion's, the cubic forces are 23% of the harmonic ones. The strongest bonds set that figure, which says little of a loosely held atom. Over all the modes, most of which carry little heat, the phonons' widths are on average 8.9% of their frequencies, and would be 3.9% without four-phonon scattering. Four-phonon collisions make 21% of the scattering of those that carry the heat.", "Half of the heat is carried by phonons below 23 cm⁻¹, and nine tenths below 48, in a spectrum that reaches 464 and whose widest gap runs from 238 to 286. Half is carried by free paths of over 8.7 nm, in modes that hold 0.25% of the heat capacity. Half is carried by phonons that are faster than 1.7 km/s, and half by those that live longer than 4.6 ps. These medians follow whichever modes still carry the heat, so more scattering can raise them.", "By frequency, 42% of the heat is carried below 20 cm⁻¹, and from there, in steps of 10 cm⁻¹, the shares are 35, 9, 5, 3 and 2%, with 5% above 70. By branch, counted from the lowest at each wavevector, the first 6 carry 28, 24, 18, 3, 10 and 1%, and the other 162 together 15%.", "These are the 8 modes with the largest shares of the heat on this mesh of 75 wavevectors, each with its number of equivalent wavevectors, its frequency, speed and lifetime, and their joint share: branch 3 at q = (1/5, 0, 0), ×2, 24 cm⁻¹, 3.5 km/s, 10 ps, 8.6%; branch 5 at q = (0, 1/3, 0), ×2, 28 cm⁻¹, 3.3 km/s, 6.0 ps, 6.3%; branch 1 at q = (0, 0, 1/5), ×2, 10 cm⁻¹, 1.6 km/s, 31 ps, 5.8%; branch 1 at q = (0, 1/3, 0), ×2, 12 cm⁻¹, 1.6 km/s, 20 ps, 5.1%; branch 2 at q = (1/5, 1/3, 0), ×4, 17 cm⁻¹, 1.8 km/s, 7.7 ps, 3.7%; branch 2 at q = (1/5, 1/3, 1/5), ×8, 23 cm⁻¹, 1.8 km/s, 4.5 ps, 3.4%; branch 2 at q = (0, 0, 1/5), ×2, 11 cm⁻¹, 1.7 km/s, 17 ps, 3.4%; branch 1 at q = (1/5, 0, 1/5), ×4, 15 cm⁻¹, 1.8 km/s, 8.2 ps, 3.2%. The modes nearest Γ also stand for the longer waves that the mesh misses, so their shares, and those of the lowest frequencies, depend on the mesh. The four-phonon rates are sampled at random, so the lifetime and share of a mode that is scattered mostly that way can be far off.", "It would be 17% higher without four-phonon scattering, the same with one isotope of each element, and the same by relaxation times, which treat every collision as resisting the flow. Tunnelling between modes gives 51% of it, or 0.18 W/(m K), which is left out of the shares of the heat above. Our own correction for the longest sound waves, which phono3py's mesh samples poorly, gives 12% of the conductivity. In grains of 100 nm, whose walls scatter every phonon, it is 0.33 W/(m K), or 92% as much. That includes 0.18 W/(m K) of tunnelling, which was calculated again with the walls' scattering added to the modes' widths. Of the heat in those grains, tunnelling aside, half is carried below 23 cm⁻¹ and nine tenths below 53, and the lowest three branches carry 68%. With tunnelling, the conductivity within such a grain is 0.32 W/(m K) along a, 0.34 along b and 0.33 along c. Tunnelling isn't calculated again for the mean values without four-phonon scattering and with one isotope of each element, but is held at 0.18 W/(m K).", "By the fitted force constants, the lowest optical mode at Γ is 33 cm⁻¹, moving the atoms mostly along c, with 83% of its kinetic energy on P (19% on P3 and 16% on P5) and 17% on K; and the lowest mode of the waves that double the cell, at q = (0, 1/2, 0), is 19 cm⁻¹, with 73% of its kinetic energy on P (15% on P4 and 14% on P2) and 27% on K (18% on K2). Under 40 cm⁻¹ the fit can be off by tens of cm⁻¹, and can hide a weak instability. A mode can be low because its atoms are heavy, so these shares needn't show which atom is held most loosely.", "At 600 K its phonons are strongly damped. Heat then also shifts their frequencies, which is left out, and can change the value by a third or more.", "A separate calculation of its harmonic spectrum, by frozen waves, found no imaginary mode at its own wavevectors."]}, "run_times": {"this_property": ["Drawing of randomly displaced supercells: 4 s on 4 vCPUs (Intel Xeon).", "r²SCAN+rVV10 single point, 40 runs: from 18 s (224 atoms, 1 k-point) to 3.1 min (280 atoms, 4 k-points) on 16 vCPUs, summing to 44 min.", "r²SCAN DFPT permittivity and Born charges with their ground state (56 atoms, 18 k-points, further k-points of its own for the field's response): 2.5 min on 16 vCPUs (Intel Xeon).", "phono3py and FourPhonon, phonon Boltzmann transport with three-phonon scattering and randomly sampled four-phonon processes, after a fit of force constants to given forces (56 atoms, 75 three-phonon q-points): 13 min on 16 vCPUs (AMD EPYC).", "Together these used 16 vCPU-hours."]}}